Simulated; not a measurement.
{"formula": "Ba3LaB24", "space_group": "P4/mmm", "property": "optical response and colour of a metal", "method": {"name": "r²SCAN", "program": "dft", "known_error": "In our tests on 21 metals, its reflectance near 633 nm missed the measured one by 4 percentage points in the median, but by 19 to 28 in copper, TiN and AuAl₂, and in an earlier test by 38 in VN."}, "notes": ["The spectrum is that of independent particles, without local fields or spin–orbit coupling. The free electrons' damping isn't calculated, but taken as 0.1 eV. The transitions between bands are smeared by 0.1 eV, and their lifetimes, which would smooth peaks and dips, are left out.", "A reflectance is a flat surface's at normal incidence, and the colour is that of its mirror reflection in daylight. They and ε are means over polarisations. The film is free-standing and has that mean ε, and the sunlight is AM1.5G. The sphere is far smaller than the wavelength, and a value for a range is a mean over photon energy.", "r²SCAN misplaces the f levels of La, so the transitions from or to them are unreliable.", "The lowest plasmon is taken as the first energy at which ε₁ rises through zero with an ε₂ under 2, or under 5 if that zero is sharp. The strongest peak of energy loss can lie far higher."], "structure": {"cell": {"a": 4.233, "c": 16.953}, "sites": [["Ba", "1a", 0, 0, 0], ["Ba", "2g", 0, 0, 0.2503], ["La", "1b", 0, 0, 0.5], ["B", "2h", 0.5, 0.5, 0.0518], ["B", "2h", 0.5, 0.5, 0.1999], ["B", "2h", 0.5, 0.5, 0.3031], ["B", "2h", 0.5, 0.5, 0.4508], ["B", "8t", 0.2047, 0.5, 0.1259], ["B", "8t", 0.2031, 0.5, 0.3777]], "relaxed_in": "r²SCAN", "starting_structure": "a guess, made by putting other elements into another crystal's structure, and relaxing or resizing it with learned potentials"}, "values": {"unscreened_plasma_energy_of_free_electrons_eV": 2.79, "least_unscreened_plasma_energy_over_polarisations_eV": 1.68, "polarisation_of_plasmon_and_onset": "across c", "lowest_plasmon_eV": 1.07, "interband_onset_eV": null, "width_of_clear_window_above_plasmon_eV": 0.93, "reflectance_percent": {"450 nm": 30, "550 nm": 29, "633 nm": 25, "650 nm": 24}, "permittivity_at_633_nm": {"ε1": 8.8, "ε2": 1.2}, "interband_ε2": {"0.5 eV": 0.77, "0.75 eV": 13, "1 eV": 4.2, "1.25 eV": 1.4, "1.5 eV": 0.6, "2 eV": 1.3, "3 eV": 5.5, "5 eV": 7.7}, "colour_CIELAB": {"L*": 60, "a*": -3, "b*": -2, "C*": 4}, "sunlight_absorbed_by_an_opaque_piece_percent": 69, "daylight_through_a_10_nm_film_percent": 62, "width_of_hyperbolic_range_eV": 0.26, "absorption_of_a_small_sphere_in_water_um2_per_um3": {"400 to 700 nm": 5.9, "700 to 1350 nm": 8.0}, "mean_interband_ε2_from_800_to_2500_nm": 4.6}, "ground_state": {"method": "r²SCAN", "program": "dft", "energy_above_hull_meV_per_atom": 0, "magnetic_order": "none"}, "notes_on_the_results": {"notes": ["The free electrons' plasma energy is 2.79 eV (3.2 across c and 1.7 along c). The plasmon is given for light polarised across c, where the crystal conducts best. With the transitions between bands, the lowest plasmon lies at 1.07 eV, where that polarisation's ε₁ rises through zero and ε₂, with the free electrons' part, is 0.95. By axis, the lowest plasmons are: 1.07 eV across c and none under 8 eV (a zero at 0.33 eV is too damped) along c.", "Up to 8 eV, the mean ε₂ of the transitions between bands has local peaks of 12 at 0.8 eV, 9.8 at 4.1 eV and 8.0 at 6.7 eV. For light polarised across c, the ε₂ of the transitions between bands is already over 1 at 0.3 eV, the lowest energy that is looked at, so no onset is given. But it falls under 1 higher up. Counting only energies below 5 eV, it stays there longest from 0.32 eV, and that stretch ends at 2.00 eV. It stays under 1 from the plasmon up to 2.00 eV, which is a clear window of 0.93 eV.", "Between 0.5 and 5 eV, a small sphere of it in water absorbs with its most prominent peak at 0.92 eV, where its cross-section for each volume is 48 μm² per μm³ and ε is −3.3 + 1.4i for the polarisation that absorbs most. The sphere's plasmon needs ε₁ near −3.5 and a small ε₂.", "From 0.38 eV to 0.64 eV the crystal is hyperbolic: ε₁ is negative for one polarisation and positive for another, and in both larger in size than ε₂. The loss matters least at 0.53 eV, where ε is −28 + 6.8i across c and 27 + 6.3i along c. Its lower end is set by the positive ε₁, and just beyond it ε is 5.1 + 5.3i along c. Its upper end is set by the positive ε₁, and just beyond it ε is 30 + 33i along c."]}, "run_times": {"this_property": ["r²SCAN single point with independent-particle optics (28 atoms, 200 k-points, 186 bands, k·p interpolation between the k-points): 45 s on 16 vCPUs (AMD EPYC)."]}}